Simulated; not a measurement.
{"formula": "C2H8Co3O10S2", "space_group": "P2_1/c", "property": "relaxed structure and formation energy", "method": {"name": "r²SCAN+rVV10", "program": "dft", "known_error": "On molecular and organic crystals with hydrogen in our tests, none with a Hubbard U, it put 14 formation energies 0.1 eV per atom below their measured enthalpies, and made volumes 5% too small, on average. Its competing phases and elements may have used any of our builds. Put on one zero, their energies agreed within 0.13 meV per atom in nine of ten, but about one magnetic run in fifty ended in another state."}, "notes": ["The hull is built from a list of measured and predicted phases of these elements, in the same method. Most of those were relaxed by a learned potential and then loosely by DFT, which in a few left the potential's cell as it was.", "In our tests the cohesive energies of 22 transition metals missed by 0.4 eV per atom on average, and a compound carries its elements' errors in proportion.", "The formation energy leaves out zero-point energy, which matters with so much hydrogen.", "An organic compound can lie far above the hull and still keep, since its bonds change only over high barriers.", "The groups are judged by their atoms' distances, and leave out bonds to metals.", "A label such as Co1 counts that element's sites, in the structure's order.", "Our list of phases has no other structure of this formula, so none was compared.", "Without a U, the gap in r²SCAN+rVV10 of a compound with moments on an open d shell can be several times too narrow.", "r²SCAN+rVV10 can choose the wrong magnetic order, or give one to a crystal that really has none."], "values": {"formation_energy_eV_per_atom": -0.991, "energy_above_hull_meV_per_atom": 152, "cohesive_energy_eV_per_atom": 4.34, "band_gap_eV": 1.35, "gap_is_direct": false, "least_direct_gap_eV": 1.36, "density_g_per_cm3": 3.14, "volume_Å3_per_atom": 9.15, "magnetic_order": "antiferromagnetic", "kind_of_order_is_decided_in_this_method": true, "net_moment_μB_per_formula_unit": 0.0, "covalent_groups_of_non_metals_per_formula_unit": {"OH": 4, "C2H4O6S2": 1}, "dimensions_of_bonding": 3, "is_polar": false, "nearest_neighbours_Å": {"H–O": 0.97, "H–C": 1.09, "O–S": 1.46, "Co–O": 2.0}, "neighbours": {"Co1": "6 O (2 at 2.01, 2 at 2.04 and 2 at 2.21 Å) [CoO₆ octahedron, uneven bonds]", "Co2": "6 O at 2.00 to 2.31 Å [CoO₆ octahedron, uneven bonds, angles 77 to 103°]", "H1": "1 O at 0.97 Å, facing 1 O at 1.84 Å (O–H···O 161°)", "H2": "1 O at 0.97 Å, facing 1 O at 2.11 Å (O–H···O 140°)", "H3 and H4": "1 C at 1.09 Å", "C": "2 H at 1.09 Å (110° apart), 1 C at 1.51 Å and 1 S at 1.77 Å (C–C–S 111°)", "O1 and O2": "1 H at 0.97 Å and 3 Co at 2.00 to 2.10 Å", "O3": "1 S at 1.49 Å and 2 Co at 2.21 and 2.31 Å", "O4": "1 S at 1.47 Å and 1 Co at 2.16 Å (S–O–Co 128°)", "O5": "1 S at 1.46 Å", "S": "3 O (1 at 1.46, 1 at 1.47 and 1 at 1.49 Å) and 1 C at 1.77 Å"}, "shortest_distances_of_other_pairs_Å": {"Co–Co": 2.94}, "lowest_mixture_of_other_formulas": [{"formula": "H2O", "space_group": "R-3", "share_of_atoms": 0.48, "formation_energy_eV_per_atom": -1.067, "structure_is_from": "the Materials Project"}, {"formula": "CoCO3", "space_group": "R-3c", "share_of_atoms": 0.4, "formation_energy_eV_per_atom": -1.426, "structure_is_from": "the Materials Project"}, {"formula": "CoS2", "space_group": "Pa-3", "share_of_atoms": 0.12, "formation_energy_eV_per_atom": -0.504, "structure_is_from": "the Materials Project"}], "energy_above_that_mixture_meV_per_atom": 152}, "measured": ["Measured at 298 K: a = 8.946 Å, b = 5.282 Å, c = 10.126 Å and β = 93.30° (Feller et al., Journal of Materials Chemistry, 2009; COD 7200499). The relaxed volume is 4.3% smaller. In the measured cell, the relaxed fractional coordinates put every atom but H within 0.07 Å of its measured place, and every H within 0.24 Å. A measured place of H is often rough, above all where it was found with X-rays, which hardly see H and put it too near the atom that it is bonded to.", "Measured: volume 9.55 Å³/atom (298 K, diffraction)."], "structure": {"cell": {"a": 8.928, "b": 5.148, "c": 9.96, "beta": 92.66}, "sites": [["Co", "2a", 0, 0, 0], ["Co", "4e", 0.0823, 0.0228, 0.3599], ["H", "4e", 0.1573, 0.7323, 0.6709], ["H", "4e", 0.1955, 0.1532, 0.5948], ["H", "4e", 0.4178, 0.5217, 0.6328], ["H", "4e", 0.4922, 0.2712, 0.0664], ["C", "4e", 0.4976, 0.5597, 0.4305], ["O", "4e", 0.0582, 0.6585, 0.6823], ["O", "4e", 0.0963, 0.16, 0.552], ["O", "4e", 0.211, 0.6478, 0.4205], ["O", "4e", 0.2945, 0.2192, 0.3457], ["O", "4e", 0.3361, 0.6009, 0.2082], ["S", "4e", 0.3227, -0.0009, 0.8442]], "relaxed_in": "r²SCAN+rVV10", "before_relaxation": {"source": "a measured one from the Crystallography Open Database", "space_group": "P2_1/c", "cell": {"a": 8.946, "b": 5.282, "c": 10.126, "beta": 93.3}, "sites": [["Co", "2a", 0, 0, 0], ["Co", "4e", 0.0801, 0.0213, 0.3598], ["H", "4e", 0.141, 0.716, 0.674], ["H", "4e", 0.171, 0.159, 0.592], ["H", "4e", 0.442, 0.537, 0.634], ["H", "4e", 0.494, 0.235, 0.07], ["C", "4e", 0.4973, 0.5502, 0.43], ["O", "4e", 0.0571, 0.6543, 0.6821], ["O", "4e", 0.0916, 0.1625, 0.5512], ["O", "4e", 0.212, 0.6445, 0.4209], ["O", "4e", 0.2902, 0.2266, 0.3486], ["O", "4e", 0.3333, 0.5935, 0.2126], ["S", "4e", 0.3208, 0.0012, 0.8462]]}}, "notes_on_the_results": {"notes": ["DFT reaches this structure both by itself and after a learned potential has taken the relaxation's first steps. No distortion of lower symmetry was looked for, except any that an order of spins or orbitals brings, so the crystal may be unstable against one.", "Through its 6 O, Co1 shares edges with 4 Co, and corners with 2 Co (Co–O–Co 128°) and 2 S. Through its 6 O, Co2 shares edges with 3 Co, and corners with 3 Co (Co–O–Co 126 to 128°) and 2 S. Through its 3 O, S shares corners with 3 Co. That count leaves out C.", "The formation energy is relative to ferromagnetic fcc Co (lower in r²SCAN+rVV10 than its usual form), H₂ molecules, graphite, O₂ molecules and orthorhombic S₈.", "The relaxed crystal is itself among the listed phases, and the Materials Project or the COD lists a sample in its space group.", "The band gap is indirect, from the zone-boundary point k = (0.5, 0.5, −0.5) to the zone-boundary point k = (0, 0.5, 0). The least direct gap lies at the zone-boundary point k = (0.5, 0.5, −0.5). Here k is in the reciprocal axes of the conventional cell."]}, "run_times": {"relaxation_and_ground_state": ["The learned potential PET-OMat, first guess at the structure, which DFT may not use (50 atoms): 17 s on 4 vCPUs (AMD EPYC).", "r²SCAN+rVV10 single point, 30 runs: from 8 s (50 atoms, 24 k-points, light settings) to 51 s (50 atoms, 90 k-points, spin-polarised) on 16 vCPUs (AMD EPYC), summing to 12 min.", "r²SCAN+rVV10 relaxation, 3 runs (50 atoms, spin-polarised): from 42 s (24 k-points, 7 steps) to 47 s (24 k-points, 9 steps) on 16 vCPUs (AMD EPYC), summing to 2.2 min.", "r²SCAN+rVV10 single point with band energies, 2 runs (50 atoms, 90 k-points, spin-polarised): 82 s (bands at 63 k-points) and 91 s (bands at 87 k-points) on 16 vCPUs (AMD EPYC).", "Together these used 4.7 vCPU-hours."]}}